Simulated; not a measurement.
{"formula": "Li3Ni2(CO3)4", "space_group": "P1", "property": "refractive index and optical absorption", "method": {"name": "r²SCAN+U by independent particles, moved to HSE06's gap, without excitons, local fields, phonons or spin–orbit coupling", "program": "dft", "known_error": "We have no test on magnets, and in our tests on 54 other crystals with direct gaps over 1.2 eV, it missed the refractive index measured below the gap by 3% on average."}, "notes": ["HSE06 can hold up moments and open a false gap in a compound that is really a metal, as many with one d electron or a mixed valence are.", "The onsets share the error of HSE06's gap. In our tests on 44 magnetic insulators of 3d metals, HSE06 missed the measured gap, mostly an edge of absorption, by 0.7 eV on average, and was usually too wide.", "The remaining notes are on the crystal's structure and ground state.", "In our tests on oxides of divalent Mn or Ni, the gap in r²SCAN with a U was mostly too narrow, by up to 1.8 eV.", "r²SCAN+U can choose the wrong magnetic order, or give one to a crystal that really has none."], "caution": "Some of these results are doubtful; see the notes after them.", "values": {"refractive_index_at_long_wavelengths": 1.78, "electronic_permittivity": 3.24, "refractive_index_at_589_nm": 1.91, "refractive_index_at_589_nm_by_polarisation": {"at 40° from b": 1.53, "at 30° from a": 1.72, "at 30° from c": 2.48}, "birefringence_at_long_wavelengths": 0.561, "birefringence_at_589_nm": 0.949, "abbe_number": null, "onset_of_direct_absorption_at_1_per_μm_eV": 1.65, "onset_above_band_gap_eV": 0.01, "onset_of_direct_absorption_at_10_per_μm_eV": 2.79, "direct_absorption_at_589_nm_per_μm": 0, "efficiency_of_an_ideal_solar_cell_0.5_μm_thick_by_direct_absorption_percent": 13.2}, "structure": {"cell": {"a": 5.003, "b": 6.218, "c": 7.666, "alpha": 90.16, "beta": 89.56, "gamma": 69.3}, "sites": [["Li", "1a", 0, 0, 0], ["Li", "1a", 0.0094, 0.5019, 0.5953], ["Li", "1a", 0.7092, 0.2151, 0.4813], ["Ni", "1a", 0.3586, 0.3631, 0.0387], ["Ni", "1a", 0.3601, 0.855, 0.5453], ["C", "1a", 0.2101, 0.2222, 0.3033], ["C", "1a", 0.231, 0.7286, 0.2864], ["C", "1a", 0.5077, -0.0113, 0.7984], ["C", "1a", 0.5176, 0.4815, 0.7727], ["O", "1a", 0.0788, 0.2249, 0.1611], ["O", "1a", 0.089, 0.7406, 0.4315], ["O", "1a", 0.109, 0.188, 0.4533], ["O", "1a", 0.147, 0.6924, 0.1397], ["O", "1a", 0.269, 0.4619, 0.7826], ["O", "1a", 0.2707, 0.9482, 0.7874], ["O", "1a", 0.4444, 0.2634, 0.2957], ["O", "1a", 0.4624, 0.7716, 0.3107], ["O", "1a", 0.6025, 0.0373, 0.9372], ["O", "1a", 0.6121, 0.5232, 0.6219], ["O", "1a", 0.6386, 0.9687, 0.6483], ["O", "1a", 0.6639, 0.4545, 0.9094]], "relaxed_in": "r²SCAN+U (U = 2.4 eV on Ni)", "starting_structure": "a calculated one from the Alexandria database"}, "ground_state": {"method": "r²SCAN+U", "program": "dft", "energy_above_hull_meV_per_atom": 88, "magnetic_order": "antiferromagnetic", "kind_of_order_is_decided_in_this_method": false}, "notes_on_the_results": {"notes": ["Every transition is moved up by 1.27 eV, which makes the least direct gap 1.64 eV, as in HSE06. That is also its band gap, to within 0.02 eV.", "The transition across r²SCAN+U's least direct gap is forbidden or nearly so: its Kane energy 2|p|²/m is under 0.01 eV. No transition at that point up to 3.0 eV higher has a mean Kane energy of 1 eV.", "Some polarisation reaches 1 per μm at 1.64 eV, and each has done so by 4.44 eV. But they don't all reach it at once until 4.68 eV.", "Up to 9 eV, the mean ε₂, smoothed by 0.1 eV, has 7 peaks, of which the lowest in energy and the most prominent are 0.26 at 1.7 eV, 3.1 at 2.9 eV, 1.9 at 5.3 eV and 2.6 at 8.9 eV.", "The mean index rises by 0.0252 from 656 to 486 nm, for an Abbe number of 36.2, which doesn't count, since the crystal absorbs at or near those wavelengths.", "The mean indices, the absorption, its onsets and the efficiency are from n and k averaged over the three principal polarisations, whose permittivities are the eigenvalues of the complex tensor. The electronic permittivity is the mean of those eigenvalues in the static limit, and so needn't be the mean index squared.", "Sunlight (AM1.5G) offers 24.5 mA/cm² above the band gap of 1.63 eV, of which a film 500 nm thick on a mirror, with no reflection at its front, absorbs 10.9. With only the radiative loss of a perfect absorber with that gap, a film's efficiency would be 13.2%. That is as uncertain as the absorption near the edge.", "The shift exceeds the gap that it corrects, so the strength of the absorption near the edge is uncertain. Where that absorption is strong, the index is uncertain too, even at long wavelengths. In a magnet one shift for all transitions is crude, and those within an ion's own shell, which colour many such crystals, are missing."]}, "run_times": {"this_property": ["HSE06 single point with band energies (42 atoms, 16 k-points, bands at 4 k-points, spin-polarised): 2.4 min on 16 vCPUs (Intel Xeon).", "r²SCAN+U single point with independent-particle optics (42 atoms, 96 k-points, 259 bands, k·p interpolation between the k-points, spin-polarised): 6.7 min on 16 vCPUs (Intel Xeon).", "r²SCAN+U single point with independent-particle optics (42 atoms, 96 k-points, 1 k-point for the optics, 67 empty bands, spin-polarised): 6.6 min on 16 vCPUs (Intel Xeon).", "Together these used 4.2 vCPU-hours."]}}